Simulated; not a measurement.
{"formula": "RbK2AmV2O8", "space_group": "P-3m1", "property": "effective masses", "method": {"name": "r²SCAN without spin–orbit coupling or phonons, as the bare bands' conductivity masses, averaged over each edge's carriers at 300 K", "program": "The DFT code and BoltzTraP2 26.3.1"}, "notes": ["A carrier's mass is the harmonic mean over directions.", "The distance to the next band is the least at one k-point, among the states within 0.1 eV of the edge.", "A density-of-states mass is that of one band with both spins which would hold as many carriers.", "The moments are held in their order, which a real crystal may have lost at 300 K. Another order, even of nearly the same energy, can halve or double a heavy mass.", "Values are capped at 50 mₑ. A heavier mass is only rough, and the interpolation's noise can make it far too light.", "In reality an actinide's 5f bands are much changed by spin–orbit coupling and by correlation, which are left out, so the figures for any edge that is made of them are only a rough guide.", "Coordinates of k are in the reciprocal axes of the conventional cell.", "The remaining notes are on the crystal's structure and ground state.", "Nearly all the compounds of Am from which the hull is built are copies of like elements' compounds, so a missing competing phase is likelier than usual.", "A partly filled 5f shell has several states in r²SCAN, and a calculation can end in one that is up to 0.1 eV per atom above the lowest, with another gap and another ranking of the magnetic orders. In our tests against measurement, r²SCAN bound trivalent americium too weakly, by about 0.8 eV for each Am atom, and tetravalent by 0.4. So it can make americium divalent where it really isn't.", "The ground state's moments on americium are the spins alone, without the orbital moments that spin–orbit coupling brings. In trivalent americium, the usual kind, the orbital moment cancels the spin, so americium may really have no moment.", "r²SCAN puts the filled 5f levels of americium too high and the empty ones too low, so the real gap may be much wider than r²SCAN's, as it was by 1.5 to 2 eV in our tests of three dioxides.", "The ground state's two gaps alone don't show whether spin–orbit coupling has inverted the bands.", "With spin–orbit coupling a gap in r²SCAN is usually too narrow, unless the bands are inverted, so it needn't be nearer the real one than the gap without.", "r²SCAN can choose the wrong magnetic order, or give one to a crystal that really has none."], "caution": "Some of these results are doubtful; see the notes after them.", "structure": {"cell": {"a": 6.045, "c": 7.653}, "sites": [["Rb", "1a", 0, 0, 0], ["K", "2d", "1/3", "2/3", 0.312], ["Am", "1b", 0, 0, 0.5], ["V", "2d", "1/3", "2/3", 0.7595], ["O", "2d", "1/3", "2/3", 0.975], ["O", "6i", 0.1783, 0.8217, 0.6787]], "relaxed_in": "r²SCAN", "starting_structure": "a guess, made by putting other elements into another crystal's structure, with its cell estimated from like compounds, by learned potentials and a fit to DFT's volumes"}, "values": {"electron_mass_mₑ": 22, "electron_masses_by_direction_mₑ": {"in the ab plane": 16, "along c": "over 50"}, "electron_density_of_states_mass_mₑ": 8.7, "effective_density_of_conduction_states_at_300_K_per_cm3": 6.4e+20, "conduction_bottom_at": "Γ", "distance_to_the_next_conduction_band_of_its_spin_eV": 0.96, "distance_to_the_conduction_bottom_of_the_other_spin_eV": 1.16, "hole_mass_mₑ": 6.6, "hole_masses_by_direction_mₑ": {"in the ab plane": 4.4, "along c": "over 50"}, "hole_density_of_states_mass_mₑ": 13, "effective_density_of_valence_states_at_300_K_per_cm3": 1.2e+21, "valence_top_at": "L", "distance_to_the_next_valence_band_of_its_spin_eV": 0.0, "distance_to_the_valence_top_of_the_other_spin_eV": 2.27}, "ground_state": {"method": "r²SCAN", "program": "dft", "energy_above_hull_meV_per_atom": 11, "magnetic_order": "ferromagnetic", "kind_of_order_is_decided_in_this_method": false}, "notes_on_the_results": {"notes": ["Electrons, whose edge lies at Γ: 15.5 mₑ in the ab plane and 110 along c, with a harmonic mean of 21.7. Their density-of-states mass, that of one band with both spins which would hold as many carriers as all their valleys do, is 8.66 mₑ. At the edge's own wavevector, the next band of its spin lies 0.96 eV higher. Among the states within 0.1 eV of the edge, that vertical distance is no smaller. The other spin's edge lies about 1.16 eV higher.", "Holes, whose edge lies at L: 4.42 mₑ in the ab plane and over 4400 along c, with a harmonic mean of 6.62. Their density-of-states mass, that of one band with both spins which would hold as many carriers as all their valleys do, is 13.1 mₑ. At the edge's own wavevector, the next band of its spin lies 0.13 eV lower. Among the states within 0.1 eV of the edge, that vertical distance falls to zero. The other spin's edge lies about 2.27 eV lower.", "HSE06 puts the conduction bottom near k = (0.17, 0.17, 0), so the electrons' masses may differ from these.", "The gap of these bands, 0.60 eV, is well under HSE06's, 3.13, so their edges may be other states than the real ones, or have other shapes.", "The remaining notes are on the crystal's structure and ground state.", "The magnetic order is undecided, since the lowest states are too close to rank with confidence."], "on_the_method": {"known_error": "We have no test on magnets or on bands as narrow as its electrons' and holes', whose masses depend strongly on the functional, and whose real carriers often hop as small polarons."}}, "run_times": {"this_property": ["r²SCAN single point with band energies, 5 runs (14 atoms, 144 k-points, spin-polarised): from 19 s (bands at 38 k-points) to 67 s (bands at 320 k-points) on 16 vCPUs (Intel Xeon), summing to 3.6 min.", "r²SCAN single point with band energies (14 atoms, 144 k-points, bands at 1 k-point, spin-polarised): 59 s on 4 vCPUs (Intel Xeon).", "BoltzTraP2, band interpolation and Boltzmann transport (14 atoms, 3 bands, 185 irreducible k-points): 3 s on 4 vCPUs (AMD EPYC).", "Together these used 63 vCPU-minutes."]}}